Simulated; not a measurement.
{"film": "amorphous InGaZnO₄", "defect": "one H in an oxygen vacancy", "method": "Plane-wave PAW DFT in VASP 6.6.1, with the potentials In_d, Ga_d_GW, Zn, O and H, at 450 eV, in a periodic amorphous cell of about 72 metal atoms, made self-consistent at the one k-point (¼, ¼, ¼). Each run begins with a rough one in PBEsol, which in a charged cell gives a BRMIX warning, as it starts from neutral atoms. Every run is a single point at a structure that r²SCAN relaxed in our DFT code, in a cell that a learned potential had quenched. A defect's structure is a minimum from a search about one site. It needn't be the lowest there, nor its charge the stable one. The cell has one defect for about 100 O, and a uniform background cancels any charge. Its O are matched to the perfect film's by the least movement, which also names any vacant site, and a distance from the defect is from the nearest of that site and its H. r²SCAN and LAK are meta-GGAs, and HSE06 is a screened hybrid. A quadrupole coupling, as NMR sees it, is C_Q = eQV_zz/h, where V_zz is the largest principal value in size of the electric field gradient at the nucleus, with the atoms at rest and no spin. η is that tensor's asymmetry, from 0 to 1, and near 1 the sign of C_Q means little. Q is 2.85783 for ²H, −25.58 for ¹⁷O, 772 for ¹¹⁵In, 107 for ⁷¹Ga and 122 for ⁶⁷Zn, in mb (Pyykkö, Mol. Phys. 116, 1328, 2018), the last good to 8%. The cores are frozen, so their polarisation is left out. The atoms described are any H, any hydroxyl's O, the nearest metal to any H on metal and, where electrons are trapped, the nearby metal or pair of metals whose spheres gain most s electrons in r²SCAN. Beside an H, those must also match the metals that hold the electrons in our DFT code. If that leaves no O or no metal, the most changed one is added, which is that within 4 Å whose 1s level the defect moves most, up or down. In, Ga and Zn count as bonded to O within 2.65, 2.35 and 2.5 Å, and to H within 2.45, 2.2 and 2.25, and H to O within 1.3.", "film's_making": "The film is modelled by 8 cubic, periodic and stoichiometric cells of 168 atoms, with no surface and no hydrogen of their own. A learned potential cooled each from a melt, at 10 K/ps from 1,900 to 700 K, at no pressure. r²SCAN relaxed the cells to zero pressure, though a cube keeps a shear stress of about 1 GPa, and aged them: it put a vacancy (neutral, and +2) or a proton at each O, or a hydride beside each metal atom, relaxed, undid that and relaxed again, and kept any form that was over 0.04 eV lower with no O–O or metal–metal bond. A wider search can still find lower ones. A sputtered or ALD film isn't made so, and its structure may differ.", "known_errors": "Against PySCF's r²SCAN with all electrons in 11 small molecules, the gradients at In, Ga and Zn were on average 10 to 12% too small with the usual potentials, and 2 to 4% with semicore ones, which free the next s and p shells. With either they were about 4% too small at O, and 3% too large at H. In four cells of amorphous InGaZnO₄, semicore potentials raised In's by 10%, Ga's by 9% and Zn's by 4%. No value here is corrected for that. In five defects' cells with the usual potentials, a cutoff of 600 eV or four k-points moved an element's in r²SCAN by under 1% on average. No larger cell was tried, and no second code has repeated a film.", "lab_check": "Against seven measured couplings of Zn, Ga and O in crystalline oxides and hydroxides, r²SCAN's median miss was 20%, which misses our bar of 15%, LAK's 20% and HSE06's 18%. r²SCAN's were 20 to 26% too small at three Ga, 43% at the one Zn, and up to 17% too large at three O. With semicore potentials, which we tried afterwards, its median miss was 18%. We found none at In or H, or in a film.", "series": "Quadrupole couplings: single H atoms in oxygen vacancies in amorphous InGaZnO₄", "cell": {"name": "cell 6, site 73", "atoms_with_no_defect": "In24 Ga24 Zn24 O96", "side_Å": 12.75, "film's_density_g/cm³": 5.84}, "charge": "−1", "hydrogen_is": "H on metal", "metals_about_the_vacant_site_in_the_perfect_film": "In3Ga", "atoms_within_4_Å_of_the_defect_or_described_below,_by_their_numbers_in_this_cell,_xyz_in_Å": "the vacant site: -0.04 0.23 -0.02; H 167: 0.00 0.00 0.00; In 12: 1.60 -1.05 0.07; In 9: -0.68 -0.32 -2.12; Ga 32: -1.82 0.74 1.50; In 0: 0.03 2.71 -0.66; O 138: 0.24 1.50 -2.36; O 152: 1.20 -1.36 -2.07; O 157: -2.54 -0.24 -1.15; O 154: 2.81 0.70 0.57; O 116: 1.68 -1.15 2.22; O 149: 0.54 -2.97 0.32; O 133: -1.36 -0.59 2.79; O 163: -2.01 2.69 -0.89; O 93: 1.83 3.24 0.23; Ga 41: 0.15 -1.52 3.21; O 144: -1.43 -2.45 -2.18; O 110: 0.86 1.99 2.99; In 2: 2.47 0.76 2.73; In 4: 0.49 -3.38 -1.70; Ga 30: -2.98 -2.04 -1.23; O 108: -3.57 -0.17 1.50; Zn 58: -2.40 3.20 1.01; Zn 65: -3.42 1.55 -1.58; O 128: 3.52 -1.69 -0.62", "about_this_form": ["A wider search in r²SCAN has since found a lower form at this site and charge.", "Its H is bonded as at charge +1, and metals nearby trap the two further electrons. Except in Ga-rich films with no In, such forms nearly always lie over their site's form at +1 in HSE06, even with the Fermi level at the conduction edge."], "nuclei": [{"nucleus": "²H of atom 167", "is": "an H on metal", "neighbours_(and_how_many_O_each_metal_has)": "In at 1.92 Å (5 O), In at 2.25 Å (5 O); nearest O at 2.75 and 2.80 Å", "C_Q_MHz": {"r²SCAN": 0.028, "LAK": 0.03, "HSE06": 0.029}, "η": {"r²SCAN": 0.57, "LAK": 0.58, "HSE06": 0.57}}, {"nucleus": "¹⁷O of atom 163", "is": "the most changed O within 4 Å", "neighbours_(and_how_many_O_each_metal_has)": "Zn at 1.94 Å (5 O), Zn at 2.00 Å (4 O), In at 2.06 Å (5 O), Zn at 2.20 Å (6 O)", "from_the_defect_Å": 3.27, "in_the_perfect_film": "Ga at 1.93 Å (5 O), Zn at 1.94 Å (4 O), Zn at 2.13 Å (5 O), In at 2.16 Å (6 O)", "moved_from_there_Å": 1.35, "in_the_perfect_film_in_r²SCAN": {"C_Q_MHz": -1.06, "η": 0.27}, "C_Q_MHz": {"r²SCAN": -3.52, "LAK": -3.32, "HSE06": -3.71}, "η": {"r²SCAN": 0.63, "LAK": 0.63, "HSE06": 0.62}}, {"nucleus": "¹¹⁵In of atom 12", "is": "the nearest metal to an H on metal", "neighbours": "O at 2.14, 2.16, 2.19, 2.20 and 2.20 Å; H at 1.92 Å; nearest metal In at 3.12 Å", "from_the_defect_Å": 1.92, "in_the_perfect_film": "O at 2.13, 2.13, 2.14, 2.19, 2.20 and 2.21 Å; nearest metal In at 3.14 Å", "moved_from_there_Å": 0.05, "in_the_perfect_film_in_r²SCAN": {"C_Q_MHz": 89, "η": 0.66}, "C_Q_MHz": {"r²SCAN": 93, "LAK": 92, "HSE06": 97}, "η": {"r²SCAN": 0.67, "LAK": 0.69, "HSE06": 0.64}}, {"nucleus": "⁷¹Ga of atom 32", "is": "a metal with a share of the trapped electrons", "neighbours": "O at 1.91 and 1.98 Å; nearest metal Zn at 2.57 Å", "from_the_defect_Å": 2.39, "in_the_perfect_film": "O at 1.91, 1.93, 1.93, 1.94 and 2.01 Å; nearest metal Zn at 3.00 Å", "moved_from_there_Å": 0.91, "s_electrons_gained_in_r²SCAN": 0.32, "in_the_perfect_film_in_r²SCAN": {"C_Q_MHz": 22.2, "η": 0.41}, "C_Q_MHz": {"r²SCAN": -40.4, "LAK": -41.9, "HSE06": -41.7}, "η": {"r²SCAN": 0.94, "LAK": 0.91, "HSE06": 0.92}}], "other_atoms_within_4_Å": {"columns": "the atom (and its neighbours), its distance from the defect in Å, C_Q in MHz in the perfect film in r²SCAN, the same here in r²SCAN, LAK and HSE06, and η here in r²SCAN", "rows": ["In 9 (5 O and 1 H, was 6 O) 2.25 202 315 311 330 0.49", "In 0 (5 O, was 6 O) 2.56 -182 -291 -290 -310 0.60", "O 138 (In3) 2.67 4.42 6.07 5.63 6.35 0.30", "O 152 (In3Ga) 2.75 -2.51 -2.65 -2.59 -2.67 0.62", "O 157 (InGaZn, was InGa2Zn) 2.78 -2.27 4.35 4.07 4.56 0.71", "O 154 (In2GaZn) 2.95 3.76 3.78 3.61 3.95 0.74", "O 116 (In2GaZn) 3.01 1.40 -1.50 -1.47 -1.52 0.66", "O 149 (In3) 3.03 4.27 4.38 3.96 4.66 0.60", "O 133 (InGa2) 3.16 5.42 5.53 5.11 5.78 0.56", "O 93 (In2GaZn) 3.55 4.27 3.84 3.66 -3.99 0.97", "Ga 41 (4 O) 3.56 12.6 11.8 11.7 12.1 0.75", "O 144 (In3Ga) 3.58 -2.02 -1.98 -1.82 -2.10 0.65", "O 110 (In2Zn) 3.61 3.94 3.88 3.63 4.03 0.70", "In 2 (5 O, was 6 O) 3.76 157 137 135 145 0.23", "In 4 (6 O) 3.81 168 154 152 163 0.66", "Ga 30 (4 O) 3.82 -13.6 -16.7 -16.6 -17.5 0.68", "O 108 (InGa2) 3.86 5.50 5.32 4.98 5.48 0.33", "Zn 58 (4 O) 3.93 47.5 -17.9 -18.1 -18.3 0.76", "Zn 65 (5 O) 3.94 13.1 20.7 21.2 21.0 0.79", "O 128 (InGaZn2) 3.96 2.39 -2.35 -2.19 -2.50 0.97"]}, "run_times": ["r²SCAN ground state, with core levels and field gradients, in VASP, 2 runs (168 atoms): 497 to 527 s each on 16 vCPUs (Intel Xeon).", "LAK ground state, with core levels and field gradients, in VASP (168 atoms): 943 s on 16 vCPUs (AMD EPYC).", "HSE06 ground state, with core levels and field gradients, in VASP (168 atoms): 3,119 s on 16 vCPUs (AMD EPYC)."]}